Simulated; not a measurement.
{"formula": "RbAsClF3", "space_group": "P-1", "property": "refractive index and optical absorption", "method": {"name": "r²SCAN by independent particles, moved to HSE06's gap, without excitons, local fields, phonons or spin–orbit coupling", "program": "dft", "known_error": "In our tests on 54 crystals with direct gaps over 1.2 eV, it missed the refractive index measured below the gap by 3% on average, while Abbe numbers were about a quarter too high, and absorption near the edge was often only half the measured."}, "notes": ["Local fields, which are strong in a molecule or a molecular ion, would lower the index most along its bonds, and can halve the birefringence.", "The onsets rest on HSE06's gap, which is too narrow in such halides, and leave out excitons, which lower a real edge and so take back part of that error. In our tests on five, that gap lay from 1.5 eV under the measured edge of absorption to 0.3 above it.", "Coordinates of k are in the reciprocal axes of the conventional cell.", "The remaining notes are on the crystal's structure and ground state.", "The gap of a halide in r²SCAN is typically 25 to 35% too narrow, by our tests."], "values": {"refractive_index_at_long_wavelengths": 1.63, "electronic_permittivity": 2.67, "refractive_index_at_589_nm": 1.66, "refractive_index_at_589_nm_by_polarisation": {"at 49° from a": 1.56, "at 41° from a": 1.7, "at 28° from b": 1.71}, "birefringence_at_long_wavelengths": 0.133, "birefringence_at_589_nm": 0.15, "abbe_number": 35, "onset_of_direct_absorption_at_1_per_μm_eV": 5.93, "onset_above_band_gap_eV": 0.09, "onset_of_direct_absorption_at_10_per_μm_eV": 5.93, "direct_absorption_at_589_nm_per_μm": 0, "efficiency_of_an_ideal_solar_cell_0.5_μm_thick_by_direct_absorption_percent": 0.0}, "structure": {"cell": {"a": 4.626, "b": 7.546, "c": 8.301, "alpha": 112.45, "beta": 99.58, "gamma": 104.65}, "sites": [["Rb", "2i", 0.0164, 0.3322, 0.1867], ["As", "2i", 0.348, 0.1558, 0.7084], ["Cl", "2i", 0.4521, 0.7732, 0.5774], ["F", "2i", 0.2448, 0.7553, 0.1943], ["F", "2i", 0.2985, 0.1278, 0.9089], ["F", "2i", 0.3634, 0.4149, 0.8052]], "relaxed_in": "r²SCAN", "starting_structure": "a calculated one from the Open Quantum Materials Database"}, "ground_state": {"method": "r²SCAN", "program": "dft", "energy_above_hull_meV_per_atom": 0, "magnetic_order": "none"}, "notes_on_the_results": {"notes": ["Every transition is moved up by 0.86 eV, which makes the least direct gap 5.93 eV, as in HSE06. The band gap in HSE06 is 5.83 eV, and without phonons nothing is absorbed between the two.", "The transition across r²SCAN's least direct gap, at a point near k = (0.44, 0.33, −0.6), is weak: its Kane energy 2|p|²/m is 0.97 eV, as a mean over polarisations. The first transition at that point whose mean Kane energy is 1 eV or more lies 0.68 eV higher. But absorption is strong just above that gap, so the transition across the least direct gap doesn't describe the edge.", "Some polarisation reaches 1 per μm at 5.93 eV, and at 6.11 eV all of them do, a spread of 0.18 eV. The first polarisation lies at 30° from a and the last at 56° from c, 88° apart.", "Up to 13 eV, the mean ε₂, smoothed by 0.1 eV, has peaks of 4.5 at 6.9 eV, 1.7 at 8.4 eV, 2.0 at 10.3 eV and 2.5 at 12.3 eV."]}, "run_times": {"this_property": ["HSE06 single point with band energies (12 atoms, 36 k-points, bands at 9 k-points): 17 s on 16 vCPUs (AMD EPYC).", "r²SCAN single point with independent-particle optics (12 atoms, 84 k-points, 100 bands, k·p interpolation between the k-points): 67 s on 4 vCPUs (Intel Xeon).", "r²SCAN single point with independent-particle optics (12 atoms, 84 k-points, 1 k-point for the optics, 29 empty bands): 34 s on 4 vCPUs (Intel Xeon).", "Together these used 11 vCPU-minutes."]}}